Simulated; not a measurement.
{"material": "amorphous Zr₄₇Y₂₈La₁₈Hf₇ oxide", "family": "amorphous high-κ oxides", "design": {"base": "Zr", "second": "Y", "second_percent": 28, "third": "La", "third_percent": 18, "fourth": "Hf", "fourth_percent": 7, "nitrogen": 0}, "nominal_atomic_percent": {"Hf": 2.53, "La": 6.5, "O": 63.9, "Y": 10.11, "Zr": 16.97}, "method": "One cell of this glass, which learned potentials quenched from the melt and DFT then relaxed. One cell's values scatter about the glass's. Springs kept the hot anions from pairing. So fast a quench leaves more disorder than a real glass has, and the composition may really crystallise or unmix. VASP then calculated the cells in r²SCAN+rVV10 at one k-point, without spin. A cell counts as relaxed if no force is over 0.15 eV/Å. A learned potential proposes how the ions follow a strain or a field, and directions in which it slides are pinned. That can leave one cell's modulus a fifth too high. The moduli are Voigt's averages, an upper bound. Neighbours are counted within 1.32 times the cation's usual distance to its three nearest anions, and their means are over the cations. The mean bond length averages each kind of bond's median. The formation energy is from the elements' crystals and molecules, whose runs had their own cutoff and k-meshes, with no correction. The electrons' responses are plain r²SCAN's. The spectrum is of independent electrons on a finer mesh, with the empty bands raised by HSE06's shift. Tauc's line is fitted where α is 30,000 to 200,000 per cm, and no gap is given where it ends well below the cells' lowest transitions. The index is at 633 nm, from ε∞ in a finite field, with that spectrum's dispersion.", "check_against_measurements": {"summary": "Against measurements on dense films and bulk glasses of oxides and oxynitrides, this method's mean error, and its root-mean-square error in a change, were: density 1% low and 5% (45 cases); Young's modulus 18% low and 21% (29 cases); index 1% high and 3% (34 cases); dielectric constant κ 3% low and 37% (76 cases); Tauc gap 13% low and 23% (31 cases, and 1 with no value). Over amorphous materials of all sorts, they were 1% high and 2% for 50 bond lengths, and 1% high and 13% for 53 coordination numbers. No formation energy or thermal conductivity was compared.", "properties": {"density": {"bar": "met", "least_change_taken_as_resolved": "12%"}, "Young's modulus": {"bar": "missed, with an error in a change of 21% (23% among films), against a bar of 11% and 64% for predicting no change", "least_change_taken_as_resolved": "26%"}, "refractive index": {"bar": "missed, with an error in a change of 4.1% among films, against a bar of 3.5% and 19% for predicting no change", "least_change_taken_as_resolved": "7%"}, "dielectric constant κ": {"bar": "missed, with an error in a change of 37% (45% among films), against a bar of 15% and 90% for predicting no change", "least_change_taken_as_resolved": "57%"}, "Tauc gap": {"bar": "missed, with an error in a change of 23%, against a bar of 9% and 39% for predicting no change", "least_change_taken_as_resolved": "26%"}, "mean bond length": {"bar": "missed, with an error in a change of 2.7% among films, against a bar of 2% and 22% for predicting no change", "least_change_taken_as_resolved": "4%"}, "mean coordination number": {"bar": "missed, with an error in a change of 13% (15% among films), against a bar of 10% and 69% for predicting no change", "least_change_taken_as_resolved": "17%"}}}, "known_limit": "In the comparison with measurements, five of nine films with much La or Zr had a calculated κ of 1.6 to 1.8 times the measured one, though two of LaLuO₃ had a third too little. So a rise in κ that comes from adding either may not be real.", "atoms_in_the_cell": {"Hf": 2, "La": 7, "O": 65, "Y": 11, "Zr": 17}, "density_g_per_cm3": 5.842, "youngs_modulus_gpa": 130.671, "mean_coordination": 6.459, "mean_bond_length_angstrom": 2.245, "formation_energy_ev_per_atom": -3.748, "static_dielectric_constant": 22.923, "refractive_index": 2.106, "tauc_gap_ev": 5.251, "bulk_modulus_gpa": 108.733, "shear_modulus_gpa": 50.269, "electronic_dielectric_constant": 4.294, "hse06_gap_between_levels_at_gamma_ev": 4.928, "failures": [], "structure_from_the_learned_potential": {"cubic_cell_side_angstrom": 11.188, "positions_angstrom": {"Hf": [[8.212, 9.163, 10.331], [10.458, 2.489, 5.423]], "La": [[2.215, 5.462, 1.631], [2.346, 1.177, 7.202], [7.695, 9.753, 3.127], [10.066, 5.469, 11.107], [9.441, 10.608, 6.801], [7.555, 4.551, 6.723], [10.775, 8.342, 1.633]], "O": [[10.431, 6.08, 5.438], [0.997, 6.732, 7.28], [6.817, 10.798, 9.1], [1.362, 9.233, 2.854], [6.219, 1.779, 1.288], [9.136, 7.682, 3.167], [2.191, 0.452, 3.108], [11.104, 1.497, 3.568], [5.412, 2.106, 9.693], [5.934, 4.385, 0.793], [7.832, 9.346, 5.488], [6.228, 2.673, 5.739], [11.052, 8.914, 6.168], [0.907, 0.541, 0.03], [5.903, 3.587, 3.362], [6.337, 0.405, 3.986], [3.38, 3.672, 3.083], [0.339, 0.633, 5.905], [8.556, 1.969, 2.48], [1.251, 6.093, 10.612], [1.284, 9.033, 10.725], [10.138, 5.653, 8.609], [7.948, 2.571, 7.8], [1.527, 10.306, 8.177], [3.388, 3.826, 0.056], [6.776, 8.068, 9.511], [9.795, 8.986, 8.714], [1.135, 3.058, 1.607], [2.928, 7.31, 5.729], [11.032, 3.164, 7.236], [8.183, 6.851, 6.919], [9.097, 7.565, 11.082], [5.661, 5.078, 8.493], [6.772, 6.897, 1.2], [5.366, 5.383, 5.785], [10.115, 10.341, 2.949], [3.216, 8.111, 8.312], [2.434, 9.931, 5.27], [4.376, 6.257, 2.623], [1.678, 6.482, 3.623], [3.553, 1.305, 0.765], [4.581, 11.038, 6.948], [8.969, 1.858, 11.128], [3.078, 5.441, 8.757], [4.318, 2.83, 7.33], [8.368, 4.75, 2.063], [10.886, 5.909, 2.059], [0.167, 3.479, 10.26], [9.842, 10.205, 0.103], [10.314, 0.58, 8.675], [6.006, 8.051, 3.697], [3.252, 1.877, 5.012], [2.358, 2.687, 9.047], [7.508, 5.929, 4.409], [5.417, 7.858, 6.877], [2.87, 4.691, 6.138], [0.757, 3.774, 4.617], [4.263, 9.805, 10.675], [2.855, 7.849, 1.161], [8.182, 4.302, 10.385], [6.996, 9.825, 0.711], [4.233, 9.825, 2.614], [8.839, 1.141, 5.343], [4.537, 6.864, 10.619], [8.937, 3.697, 4.829]], "Y": [[3.242, 8.023, 3.606], [10.191, 0.912, 1.473], [4.254, 11.12, 4.502], [6.603, 6.026, 10.336], [5.184, 9.308, 8.508], [2.599, 10.333, 1.131], [5.68, 0.309, 10.982], [1.011, 4.672, 8.556], [6.094, 1.406, 7.691], [9.58, 2.568, 9.15], [5.145, 8.29, 1.055]], "Zr": [[6.85, 7.633, 5.508], [1.806, 8.778, 6.844], [6.303, 5.73, 2.71], [1.77, 2.43, 3.428], [1.295, 5.737, 5.352], [4.486, 3.61, 5.191], [9.458, 5.761, 3.58], [0.64, 10.691, 4.11], [2.669, 7.47, 10.24], [4.272, 3.702, 9.174], [0.06, 10.328, 9.744], [10.096, 7.172, 7.333], [1.812, 2.376, 11.006], [4.651, 3.0, 1.541], [7.738, 3.151, 0.909], [4.072, 6.268, 7.158], [7.452, 2.086, 4.142]]}}, "structure_relaxed_by_dft": {"cubic_cell_side_angstrom": 11.166, "positions_angstrom": {"Hf": [[8.187, 9.157, 10.286], [10.441, 2.481, 5.403]], "La": [[2.206, 5.456, 1.633], [2.337, 1.176, 7.192], [7.694, 9.727, 3.128], [10.051, 5.447, 11.08], [9.416, 10.606, 6.793], [7.564, 4.538, 6.709], [10.761, 8.319, 1.628]], "O": [[10.393, 6.072, 5.441], [0.99, 6.733, 7.278], [6.843, 10.775, 9.073], [1.359, 9.216, 2.842], [6.208, 1.769, 1.316], [9.111, 7.655, 3.16], [2.194, 0.449, 3.101], [11.079, 1.492, 3.565], [5.426, 2.111, 9.685], [5.925, 4.373, 0.777], [7.827, 9.325, 5.501], [6.222, 2.68, 5.731], [11.035, 8.916, 6.134], [0.905, 0.522, 0.036], [5.886, 3.585, 3.356], [6.325, 0.395, 3.987], [3.373, 3.673, 3.072], [0.335, 0.642, 5.894], [8.559, 1.978, 2.473], [1.241, 6.071, 10.603], [1.276, 8.99, 10.699], [10.111, 5.63, 8.581], [7.959, 2.536, 7.76], [1.529, 10.29, 8.171], [3.371, 3.818, 0.054], [6.704, 8.073, 9.527], [9.774, 8.969, 8.687], [1.123, 3.05, 1.6], [2.918, 7.294, 5.715], [11.027, 3.158, 7.214], [8.143, 6.836, 6.947], [9.026, 7.517, 11.015], [5.661, 5.084, 8.479], [6.758, 6.879, 1.216], [5.367, 5.393, 5.766], [10.089, 10.317, 2.946], [3.216, 8.092, 8.292], [2.439, 9.92, 5.259], [4.36, 6.243, 2.643], [1.657, 6.487, 3.62], [3.551, 1.301, 0.757], [4.554, 11.042, 6.96], [8.915, 1.805, 11.089], [3.071, 5.436, 8.747], [4.327, 2.857, 7.319], [8.358, 4.727, 2.053], [10.867, 5.897, 2.052], [0.164, 3.457, 10.239], [9.813, 10.163, 0.104], [10.305, 0.582, 8.664], [5.993, 8.047, 3.703], [3.242, 1.886, 5.0], [2.361, 2.671, 9.029], [7.505, 5.913, 4.404], [5.401, 7.87, 6.862], [2.858, 4.688, 6.136], [0.737, 3.781, 4.598], [4.254, 9.799, 10.639], [2.854, 7.841, 1.161], [8.172, 4.27, 10.349], [6.987, 9.812, 0.713], [4.231, 9.81, 2.591], [8.815, 1.131, 5.313], [4.524, 6.806, 10.624], [8.918, 3.69, 4.808]], "Y": [[3.243, 8.007, 3.593], [10.169, 0.905, 1.462], [4.238, 11.103, 4.474], [6.626, 6.021, 10.322], [5.157, 9.324, 8.479], [2.595, 10.301, 1.121], [5.693, 0.31, 10.974], [1.009, 4.658, 8.533], [6.09, 1.414, 7.672], [9.562, 2.561, 9.136], [5.148, 8.278, 1.032]], "Zr": [[6.838, 7.612, 5.506], [1.804, 8.766, 6.827], [6.283, 5.71, 2.72], [1.768, 2.427, 3.421], [1.286, 5.736, 5.349], [4.473, 3.619, 5.19], [9.444, 5.727, 3.572], [0.636, 10.663, 4.104], [2.672, 7.433, 10.216], [4.276, 3.71, 9.168], [0.069, 10.306, 9.729], [10.064, 7.169, 7.324], [1.81, 2.365, 10.987], [4.636, 2.994, 1.529], [7.721, 3.135, 0.899], [4.075, 6.268, 7.152], [7.425, 2.085, 4.127]]}}, "run_times": ["melt and quench on the learned potential PET-MAD-S 1.6 (with VASP's single points, to correct its pressure), 6 runs (97 to 102 atoms): 6,697 to 12,566 s each on 4 vCPUs (AMD EPYC).", "r²SCAN+rVV10 relaxation in VASP, 6 runs (97 to 102 atoms): 419 to 1,106 s each on 16 vCPUs (AMD EPYC, Intel Xeon).", "r²SCAN response to a field in VASP, 4 runs (97 to 102 atoms): 1,887 to 3,678 s each on 16 vCPUs (AMD EPYC, Intel Xeon).", "r²SCAN+rVV10 force constants in VASP, 4 runs (97 to 102 atoms): 744 to 1,149 s each on 16 vCPUs (AMD EPYC).", "r²SCAN+rVV10 elastic constants in VASP, 6 runs (97 to 102 atoms): 1,375 to 1,992 s each on 16 vCPUs (AMD EPYC, Intel Xeon).", "HSE06 levels in VASP, 4 runs (97 to 102 atoms): 373 to 691 s each on 16 vCPUs (AMD EPYC, Intel Xeon).", "r²SCAN optical spectrum in VASP, 4 runs (97 to 102 atoms): 933 to 1,239 s each on 16 vCPUs (AMD EPYC)."]}